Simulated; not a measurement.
{"formula": "CaFeIn5", "space_group": "P4/mmm", "property": "magnetic ground state among collinear orders", "method": {"name": "r²SCAN", "program": "dft", "known_error": "On metals of V to Ni other than oxides and halides in our tests, it told rightly whether a magnet has a net moment or is an antiferromagnet in 82 of 96, made strong magnets' net moments 14% too large on average, and gave moments to 13 of 22 that have no magnetic order. Its competing phases and elements may have used any of our builds. Put on one zero, their energies agreed within 0.13 meV per atom in nine of ten, but about one magnetic run in fifty ended in another state."}, "notes": ["The moments are spins alone, and a site's is that within a sphere whose radius is about 0.4 of its atom's shortest bond.", "r²SCAN puts the magnetic metals Cr, Fe and Co too low in energy beside many of their compounds, so one that has been made can seem unstable, most of all where that element is among its competing phases.", "Plain r²SCAN's moments in the antiferromagnetic metals that we tested were about right where the measured ones are large, but 1 to 2 μB too high where those are about 2 μB or less. Plain r²SCAN also gives moments, small or large, to many metals that have no magnetic order."], "caution": "Some of these results are doubtful; see the notes after them.", "structure": {"cell": {"a": 4.658, "c": 7.592}, "sites": [["Ca", "1a", 0, 0, 0], ["Fe", "1b", 0, 0, 0.5], ["In", "1c", 0.5, 0.5, 0], ["In", "4i", 0, 0.5, 0.3035]], "relaxed_in": "r²SCAN", "starting_structure": "a calculated one from the Alexandria database"}, "values": {"magnetic_order": "antiferromagnetic", "kind_of_order_is_decided_in_this_method": true, "net_moment_μB_per_formula_unit": 0.0, "site_moments_μB": {"Ca": [0.05, -0.05], "Fe": [2.72, -2.72]}, "list_of_orders": [{"order": "the ground state's order (spins opposed in all of the Fe–Fe pairs at 4.68 Å and none at 7.52 Å)", "energy_meV_per_magnetic_atom": -85}, {"order": "spins opposed in all of the Fe–Fe pairs at 4.68 Å and all at 7.52 Å", "energy_meV_per_magnetic_atom": -83}, {"order": "spins opposed in half of the Fe–Fe pairs at 4.68 Å and none at 7.52 Å", "energy_meV_per_magnetic_atom": -58}, {"order": "spins opposed in half of the Fe–Fe pairs at 4.68 Å and all at 7.52 Å", "energy_meV_per_magnetic_atom": -29}, {"order": "parallel spins", "energy_meV_per_magnetic_atom": 0}]}, "ground_state": {"method": "r²SCAN", "program": "dft", "energy_above_hull_meV_per_atom": 68}, "notes_on_the_results": {"notes": ["By their coarse meshes of k-points, the list's energies can be several meV off.", "Spins are opposed in all of the Fe–Fe pairs at 4.66 Å and in none at 6.59 Å. The spins form alternating (110) layers, 3.3 Å apart.", "This is the lowest state found from seven collinear starts. The list's distances and energies, per Fe, are from rougher runs with fewer k-points, on the structure relaxed from parallel spins. With the two compared states relaxed and with the full k-points, this state lies 69 meV per Fe below parallel spins. The list leaves out further states, from +10.1 up."]}}